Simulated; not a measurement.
{"formula": "NaBa3PdO6", "space_group": "R-3c", "property": "magnetocrystalline anisotropy and orbital moments", "method": {"name": "r²SCAN with spin–orbit coupling, by second variation with a local stand-in for r²SCAN's exchange–correlation kernel in the spins' response", "program": "dft", "known_error": "On 20 ferromagnetic metals in our tests, given their measured structures and orders, it had the measured easy direction for 15 and the anisotropy constant within a factor of two for 10, but another order can reverse its sign."}, "notes": ["These values belong to the calculated collinear order, which may well not be the real one, and another order would have others.", "The finest k-mesh has 896 points, with 191 empty bands and a smearing of 0.1 eV.", "The remaining notes are on the crystal's structure and ground state.", "Without a U, r²SCAN can turn an insulating oxide or halide with moments into a metal.", "r²SCAN can give a metal moments that are too large, or that the real one lacks, and can choose the wrong order."], "caution": "The crystal's structure or ground state is in some doubt; see the notes after the results.", "structure": {"cell": {"a": 10.096, "c": 11.913}, "sites": [["Na", "6a", 0, 0, 0.25], ["Ba", "18e", 0.3592, 0, 0.25], ["Pd", "6b", 0, 0, 0], ["O", "36f", 0.018, 0.1695, 0.4001]], "relaxed_in": "r²SCAN", "starting_structure": "a calculated one from the Open Quantum Materials Database"}, "values": {"anisotropy_constant_MJ_per_m3": null}, "ground_state": {"method": "r²SCAN", "program": "dft", "energy_above_hull_meV_per_atom": 0, "magnetic_order": "ferromagnetic"}, "notes_on_the_results": {"notes": ["None of the figures below is given as a value, since it is an oxide or a halide that comes out as a metal, which is often false and then spoils the anisotropy.", "Spin–orbit coupling is added to the collinear state by second variation. In r²SCAN the spin moments within atomic spheres are Pd 0.27, O 0.10 μB. The net spin moment gives μ₀M = 0.07 T.", "The easy axis comes out as c. Spins at right angles to it, along a, cost 0.53 meV per magnetic atom more, so K = 0.49 MJ/m³, to within about 0.12 from the k-points and their smearing.", "Orbital moments within atomic spheres, in second variation, with the spins along c and then along a, and positive where parallel to the atom's spin: Pd 0.049 and 0.032; O 0.008 and 0.005 μB.", "The remaining notes are on the crystal's structure and ground state.", "The Pd ions lie on a symmetry axis and, by a rough count from the net moment, may have their d level partly filled. Uniform strains that split it led to no clearly lower state, but no run started from a Jahn–Teller distortion that alternates from ion to ion. So r²SCAN could have missed a gap that needs such a distortion, or an order of the orbitals or charges.", "The ground state's Fermi level lies about 0.2 eV below a gap of about 2.1 eV, with 2 holes between them for every 22 atoms."]}, "run_times": {"this_property": ["r²SCAN single point with force-theorem magnetic anisotropy, 2 runs (22 atoms, 112 k-points, spin-polarised): 1.7 min and 5.1 min (896-point k-mesh for the non-self-consistent bands) on 16 vCPUs (Intel Xeon).", "pymatgen, Ewald sums of magnetic dipoles: 1 s on 4 vCPUs (Intel Xeon).", "Together these used 1.8 vCPU-hours."]}}